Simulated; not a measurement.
{"material": "amorphous Al₇₂Zr₂₁Sr₇ oxide", "family": "silicate glasses and oxynitrides", "design": {"base": "Al", "second": "Zr", "second_percent": 21, "third": "Sr", "third_percent": 7, "fourth": null, "fourth_percent": 0, "nitrogen": 0}, "nominal_atomic_percent": {"Al": 28.02, "O": 61.09, "Sr": 2.72, "Zr": 8.17}, "method": "One cell of this glass, which learned potentials quenched from the melt and DFT then relaxed. One cell's values scatter about the glass's. Springs kept the hot anions from pairing. So fast a quench leaves more disorder than a real glass has, and the composition may really crystallise or unmix. VASP then calculated the cells in r²SCAN+rVV10 at one k-point, without spin. A cell counts as relaxed if no force is over 0.15 eV/Å. A learned potential proposes how the ions follow a strain or a field, and directions in which it slides are pinned. That can leave one cell's modulus a fifth too high. The moduli are Voigt's averages, an upper bound. Neighbours are counted within 1.32 times the cation's usual distance to its three nearest anions, and their means are over the cations. The mean bond length averages each kind of bond's median. The formation energy is from the elements' crystals and molecules, whose runs had their own cutoff and k-meshes, with no correction. The electrons' responses are plain r²SCAN's. The spectrum is of independent electrons on a finer mesh, with the empty bands raised by HSE06's shift. Tauc's line is fitted where α is 30,000 to 200,000 per cm, and no gap is given where it ends well below the cells' lowest transitions. The index is at 633 nm, from ε∞ in a finite field, with that spectrum's dispersion.", "check_against_measurements": {"summary": "Against measurements on dense films and bulk glasses of oxides and oxynitrides, this method's mean error, and its root-mean-square error in a change, were: density 1% low and 5% (45 cases); Young's modulus 18% low and 21% (29 cases); index 1% high and 3% (34 cases); dielectric constant κ 3% low and 37% (76 cases); Tauc gap 13% low and 23% (31 cases, and 1 with no value). Over amorphous materials of all sorts, they were 1% high and 2% for 50 bond lengths, and 1% high and 13% for 53 coordination numbers. No formation energy or thermal conductivity was compared.", "properties": {"density": {"bar": "met", "least_change_taken_as_resolved": "12%"}, "Young's modulus": {"bar": "missed, with an error in a change of 21% (23% among films), against a bar of 11% and 64% for predicting no change", "least_change_taken_as_resolved": "26%"}, "refractive index": {"bar": "missed, with an error in a change of 4.1% among films, against a bar of 3.5% and 19% for predicting no change", "least_change_taken_as_resolved": "7%"}, "dielectric constant κ": {"bar": "missed, with an error in a change of 37% (45% among films), against a bar of 15% and 90% for predicting no change", "least_change_taken_as_resolved": "45%"}, "Tauc gap": {"bar": "missed, with an error in a change of 23%, against a bar of 9% and 39% for predicting no change", "least_change_taken_as_resolved": "26%"}, "mean bond length": {"bar": "missed, with an error in a change of 2.7% among films, against a bar of 2% and 22% for predicting no change", "least_change_taken_as_resolved": "4%"}, "mean coordination number": {"bar": "missed, with an error in a change of 13% (15% among films), against a bar of 10% and 69% for predicting no change", "least_change_taken_as_resolved": "17%"}}}, "atoms_in_the_cell": {"Al": 28, "O": 60, "Sr": 2, "Zr": 8}, "density_g_per_cm3": 3.821, "youngs_modulus_gpa": 123.453, "mean_coordination": 4.974, "mean_bond_length_angstrom": 1.94, "formation_energy_ev_per_atom": -3.348, "static_dielectric_constant": 11.37, "refractive_index": 1.799, "tauc_gap_ev": 5.51, "bulk_modulus_gpa": 124.635, "shear_modulus_gpa": 46.24, "electronic_dielectric_constant": 3.167, "hse06_gap_between_levels_at_gamma_ev": 5.353, "failures": [], "structure_from_the_learned_potential": {"cubic_cell_side_angstrom": 10.45, "positions_angstrom": {"Al": [[4.117, 5.802, 0.786], [4.243, 9.873, 8.83], [8.492, 8.282, 0.452], [1.824, 1.687, 8.643], [6.664, 5.753, 6.473], [4.024, 2.556, 10.103], [5.141, 3.417, 2.072], [10.352, 2.18, 3.685], [2.772, 9.968, 5.839], [9.535, 4.936, 7.375], [3.859, 7.788, 6.983], [5.047, 8.615, 4.18], [0.68, 9.57, 9.857], [1.715, 3.398, 5.996], [6.062, 7.104, 9.228], [0.248, 8.852, 4.335], [7.6, 7.865, 4.328], [8.758, 0.73, 1.191], [8.618, 3.764, 1.632], [1.566, 1.291, 1.538], [9.187, 7.701, 6.698], [1.283, 3.761, 10.33], [1.344, 6.273, 5.972], [1.953, 6.678, 9.125], [9.604, 5.512, 10.228], [7.84, 0.241, 4.27], [9.182, 2.566, 9.368], [3.045, 1.873, 3.917]], "O": [[4.708, 6.271, 6.353], [1.716, 8.186, 9.906], [2.295, 2.765, 0.979], [8.003, 5.214, 0.782], [1.196, 2.06, 6.983], [3.15, 9.48, 7.46], [0.444, 2.296, 9.65], [5.141, 3.106, 8.652], [3.7, 8.529, 5.282], [8.233, 4.595, 6.26], [0.592, 4.701, 6.42], [4.911, 8.114, 8.379], [5.788, 0.077, 8.048], [1.163, 8.509, 2.912], [1.035, 9.96, 5.476], [7.224, 0.19, 0.065], [5.993, 4.427, 5.363], [1.465, 2.734, 4.338], [4.869, 5.338, 2.518], [0.91, 5.385, 9.608], [4.429, 9.544, 0.155], [7.529, 8.136, 9.369], [9.495, 9.79, 0.146], [2.305, 5.826, 4.572], [3.486, 0.994, 5.348], [1.684, 10.347, 0.562], [4.478, 4.073, 0.542], [0.087, 7.419, 5.455], [10.332, 1.274, 2.17], [7.269, 8.312, 1.73], [2.837, 6.809, 1.505], [8.492, 2.364, 0.52], [3.382, 3.905, 6.241], [2.566, 0.67, 2.804], [6.969, 1.69, 4.977], [8.332, 6.479, 3.431], [7.613, 7.239, 6.042], [3.533, 5.962, 9.483], [5.62, 6.682, 0.415], [4.182, 3.178, 3.593], [2.612, 3.417, 9.001], [5.847, 7.058, 4.0], [8.959, 9.179, 4.304], [9.735, 7.102, 0.535], [6.901, 3.744, 2.604], [9.422, 1.346, 4.938], [9.106, 4.235, 8.912], [10.317, 4.287, 1.018], [2.297, 6.842, 7.341], [9.685, 6.588, 7.894], [6.546, 9.442, 4.559], [6.25, 5.669, 8.206], [0.824, 0.076, 8.408], [5.041, 1.763, 1.196], [9.005, 9.387, 7.187], [3.429, 1.066, 9.144], [8.685, 1.394, 8.128], [7.647, 0.572, 2.549], [9.321, 3.569, 3.342], [4.465, 9.191, 2.662]], "Sr": [[0.481, 6.133, 2.603], [5.234, 1.903, 6.591]], "Zr": [[10.181, 0.579, 6.771], [6.793, 6.254, 2.1], [5.762, 10.329, 1.438], [7.632, 3.472, 4.583], [2.71, 8.807, 1.562], [7.548, 10.102, 8.633], [4.212, 4.684, 8.054], [4.238, 5.229, 4.503]]}}, "structure_relaxed_by_dft": {"cubic_cell_side_angstrom": 10.443, "positions_angstrom": {"Al": [[4.111, 5.799, 0.785], [4.234, 9.862, 8.825], [8.481, 8.283, 0.454], [1.817, 1.68, 8.636], [6.654, 5.75, 6.468], [4.015, 2.544, 10.116], [5.151, 3.411, 2.069], [10.355, 2.186, 3.681], [2.764, 9.957, 5.841], [9.536, 4.942, 7.372], [3.853, 7.776, 6.983], [5.033, 8.601, 4.179], [0.668, 9.551, 9.847], [1.724, 3.396, 5.994], [6.064, 7.098, 9.218], [0.24, 8.858, 4.327], [7.589, 7.863, 4.326], [8.752, 0.736, 1.192], [8.611, 3.762, 1.637], [1.568, 1.284, 1.533], [9.182, 7.707, 6.689], [1.281, 3.756, 10.315], [1.338, 6.276, 5.963], [1.948, 6.669, 9.113], [9.6, 5.509, 10.228], [7.823, 0.241, 4.264], [9.162, 2.57, 9.355], [3.053, 1.863, 3.911]], "O": [[4.71, 6.259, 6.356], [1.713, 8.175, 9.898], [2.298, 2.75, 0.96], [8.001, 5.215, 0.786], [1.2, 2.053, 6.975], [3.138, 9.466, 7.461], [0.432, 2.302, 9.627], [5.142, 3.087, 8.657], [3.691, 8.515, 5.285], [8.235, 4.59, 6.258], [0.598, 4.7, 6.413], [4.908, 8.104, 8.373], [5.768, 0.073, 8.033], [1.15, 8.514, 2.903], [1.031, 9.957, 5.472], [7.21, 0.193, 0.058], [6.004, 4.431, 5.346], [1.476, 2.731, 4.336], [4.877, 5.328, 2.518], [0.909, 5.375, 9.594], [4.423, 9.533, 0.155], [7.525, 8.135, 9.362], [9.481, 9.791, 0.154], [2.311, 5.824, 4.573], [3.49, 0.982, 5.34], [1.668, 10.335, 0.557], [4.473, 4.07, 0.542], [0.086, 7.425, 5.446], [10.328, 1.279, 2.167], [7.247, 8.323, 1.723], [2.835, 6.796, 1.516], [8.485, 2.365, 0.518], [3.392, 3.896, 6.245], [2.572, 0.663, 2.794], [6.954, 1.676, 4.98], [8.336, 6.497, 3.415], [7.61, 7.233, 6.037], [3.529, 5.965, 9.478], [5.618, 6.681, 0.414], [4.188, 3.167, 3.59], [2.607, 3.415, 8.988], [5.844, 7.05, 4.002], [8.946, 9.188, 4.312], [9.727, 7.106, 0.522], [6.909, 3.731, 2.602], [9.408, 1.373, 4.932], [9.097, 4.244, 8.907], [10.311, 4.279, 1.013], [2.291, 6.837, 7.334], [9.693, 6.596, 7.881], [6.532, 9.432, 4.548], [6.257, 5.658, 8.207], [0.812, 0.076, 8.404], [5.041, 1.757, 1.204], [8.993, 9.386, 7.182], [3.42, 1.063, 9.142], [8.667, 1.401, 8.113], [7.641, 0.577, 2.546], [9.325, 3.576, 3.34], [4.458, 9.172, 2.659]], "Sr": [[0.489, 6.132, 2.606], [5.228, 1.901, 6.591]], "Zr": [[10.166, 0.587, 6.766], [6.781, 6.246, 2.099], [5.767, 10.301, 1.449], [7.652, 3.455, 4.592], [2.707, 8.802, 1.551], [7.531, 10.103, 8.621], [4.218, 4.669, 8.074], [4.24, 5.217, 4.504]]}}, "run_times": ["melt and quench on the learned potential PET-MAD-S 1.6 (with VASP's single points, to correct its pressure), 6 runs (98 to 101 atoms): 5,720 to 7,147 s each on 4 vCPUs (AMD EPYC).", "r²SCAN+rVV10 relaxation in VASP, 6 runs (98 to 101 atoms): 205 to 858 s each on 16 vCPUs (AMD EPYC, Intel Xeon).", "r²SCAN response to a field in VASP, 4 runs (98 to 100 atoms): 761 to 1,545 s each on 16 vCPUs (AMD EPYC, Intel Xeon).", "r²SCAN+rVV10 force constants in VASP, 4 runs (98 to 100 atoms): 473 to 735 s each on 16 vCPUs (AMD EPYC, Intel Xeon).", "r²SCAN+rVV10 elastic constants in VASP, 6 runs (98 to 101 atoms): 705 to 1,157 s each on 16 vCPUs (AMD EPYC, Intel Xeon).", "HSE06 levels in VASP, 4 runs (98 to 100 atoms): 119 to 288 s each on 16 vCPUs (AMD EPYC, Intel Xeon).", "r²SCAN optical spectrum in VASP, 4 runs (98 to 100 atoms): 515 to 863 s each on 16 vCPUs (AMD EPYC)."]}